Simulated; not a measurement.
{"step": "CH3NHC* → CH3NC* + H*", "face": "W(110)", "about": "Part of a network of reactions for the thermal atomic layer deposition of W on itself. The slab was cut from the crystal at rev-vdW-DF2's lattice (a = 3.172 Å), and is 6.7 Å thick, with its lowest 50% of atoms held. In rev-vdW-DF2's tests of this slab with Cl, CO and an adatom, a finer k-mesh than the energies' moved an energy of adsorption by up to 0.04 eV (2.1%), a wider cell (where the site was the same) by 0.010 eV (0.5%), and more held layers by 0.02 eV (0.8%), where the percentages are of those energies' mean size.", "method": "Plane-wave PAW DFT in our DFT code. rev-vdW-DF2 made the structures and vibrations, from starts that learned potentials proposed, and r²SCAN+rVV10, optB88-vdW and RPBE are single points on those structures. optB88-vdW is close kin to rev-vdW-DF2, so their agreement shows little, and RPBE has no dispersion, so it binds large fragments too weakly. A star marks what is adsorbed. Each fragment is alone in its cell on a clean face, where a film that grows is crowded and rough. Energies are electronic, with no zero-point energy unless they say so. The slab is W64, with its lowest 32 atoms held, in a cell of 1.14 nm² by 25 Å, with a dipole correction. Its k-mesh is 3×3 for structures and 3×3 for energies, which are extrapolated from a Gaussian smearing of 0.2 eV. Each energy had a search for lower electronic states. rev-vdW-DF2's also tested for a magnet, and the other methods have spin only where it found one. Wavenumbers are with the slab held still, so by the reduced mass the stretch of a bond to one of its atoms is too low, by up to about half where that atom is much the lighter. Reactants and products are each at their lowest found, and apart, from runs that aren't among those timed here. Atoms count as bonded within 1.22 times the sum of their covalent radii plus 0.1 Å, and hollows of different stacking aren't told apart.", "search": "The learned potential PET-MAD began 18 scans and 40 guesses with the bonds half made, and refined the lowest, which it also tried at 24 other places. Another learned potential climbed from 32 copies of the lowest tops. DFT tried 2 of the lowest paths, and a lower one may exist. Moves between sites and conformers are taken to be faster than the step. One calculator jumped between all these structures, which is the likely cause of any warning on its trajectory's energy.", "known_errors": ["Against 15 barriers of small molecules on Ru, Rh, Ir and NiAl, derived from measurements (three are those of functionals that match molecular beams, one of them RPBE), the mean absolute error was 0.41 eV (46% of the mean size) in rev-vdW-DF2, 0.50 (55%) in r²SCAN+rVV10, 0.35 (39%) in optB88-vdW and 0.16 (18%) in RPBE. On average rev-vdW-DF2 put the 7 from the gas 0.56 eV (77%) too low, the 5 splittings on the surface 0.29 eV (31%) too low and the 3 recombinations 0.28 eV (22%) too high. In rev-vdW-DF2, 29 differences between them of over 0.2 eV (0.87 on average) were 58% off, and 86% had the right sign. So rev-vdW-DF2 missed our pass mark (0.2 eV and 25%, with differences under 50% off and 85% right in sign). RPBE met it. Trends between faces are barely tested. No measured case had a halogen, a precursor or a large ligand, or was on Mo or a silicide.", "A random 162 steps were searched again on PET-MAD alone, about three times as hard and from another seed. In rev-vdW-DF2 its top was over 0.1 eV lower (about 14% of a typical barrier) in 24, and that much higher in 11. Only 10 of the lower ones were converged saddles that lead to the products, and those were at most 0.5 eV lower.", "As a test of the program alone, VASP made r²SCAN+rVV10 single points on the same structures for 1099 steps of smaller fragments without spin. Its barriers differed from our DFT code's by a mean 0.004 eV (0.6% of their mean size), and by at most 0.03."], "outcome": "The top is a saddle that was converged on DFT's forces, with a negative curvature along its mode. DFT relaxations from its two sides gave the structures before and after it. Those could stop at 0.05 eV/Å, so either may be a shelf and no true minimum.", "top_above_the_reactants_eV": {"rev-vdW-DF2": 1.1, "r²SCAN+rVV10": 1.14, "optB88-vdW": 1.14, "RPBE": 1.07, "range": "0.07 eV, 6% of their mean size (0.04 eV without RPBE)"}, "reaction_energy_eV": {"rev-vdW-DF2": -0.62, "r²SCAN+rVV10": -0.82, "optB88-vdW": -0.56, "RPBE": -0.52, "range": "0.30 eV, 48% of their mean size (0.26 eV without RPBE)", "signs": "agree"}, "rates": {"about": "By transition-state theory, at kT/h over the highest in free energy of the top and the two sides, with no tunnelling, diffusion or count of equivalent paths. Where two fragments meet, a constant is per site, and is to be multiplied by both coverages. The adsorbate's atoms vibrate harmonically on a rigid slab, with imaginary modes and those under 50 cm⁻¹ raised to that, which understates the entropy of what is loosely bound.", "°C": [200, 300, 400], "forward": {"rev-vdW-DF2_zero_point_change_to_the_top_eV": -0.22, "rev-vdW-DF2_prefactor_over_the_top_at_300_°C_per_s": "2.6e+13", "log10_rate_constant_per_s": {"rev-vdW-DF2": [3.9, 5.7, 6.9], "r²SCAN+rVV10": [3.6, 5.4, 6.7], "optB88-vdW": [3.5, 5.3, 6.6], "RPBE": [4.3, 6.0, 7.2], "range": [0.8, 0.7, 0.6], "range_without_RPBE": [0.4, 0.4, 0.3]}}, "backward": {"rev-vdW-DF2_zero_point_change_to_the_top_eV": -0.06, "rev-vdW-DF2_prefactor_over_the_top_at_300_°C_per_s": "1.8e+13", "log10_rate_constant_per_s": {"rev-vdW-DF2": [-4.5, -1.4, 0.9], "r²SCAN+rVV10": [-7.1, -3.5, -0.9], "optB88-vdW": [-4.4, -1.2, 1.0], "RPBE": [-3.1, -0.2, 1.9], "range": [4.0, 3.3, 2.8], "range_without_RPBE": [2.7, 2.3, 1.9]}}}, "in_rev-vdW-DF2": {"apart": {"CH3NHC*": "C to 3 W; N to 1 W", "CH3NC*": "C to 3 W; N to 3 W", "H*": "H to 3 W"}, "along_the_path": {"before": {"eV_against_the_top_on_the_structures_mesh": -1.1, "parting_N2–H3_Å": 1.02, "bonded": "C to 3 W; N to 1 W"}, "top": {"eV_against_the_top_on_the_structures_mesh": 0.0, "parting_N2–H3_Å": 1.41, "bonded": "C to 3 W; N to 1 W; H to 1 W"}, "after": {"eV_against_the_top_on_the_structures_mesh": -1.56, "parting_N2–H3_Å": 3.04, "bonded": "C to 3 W; N to 2 W; H to 3 W"}}, "at_the_top": {"bonds_to_the_slab_Å": {"C1–W(s)": [2.02, 2.23, 2.35], "N2–W(s)": [2.34], "H3–W(s)": [1.95]}, "own_bonds_Å": {"C1–N2": 1.34, "N2–C4": 1.46, "C4–H5": 1.1, "C4–H6": 1.11, "C4–H7": 1.1}, "bader_charge_e": -1.01, "bader_charges_e": {"C1": -0.32, "N2": -1.1, "H3": 0.01, "C4": 0.33, "H5": 0.04, "H6": 0.01, "H7": 0.03}, "work_function_eV": {"clean": 5.02, "with_it": 4.59}, "d_band_centre_of_the_bonded_atoms_when_clean_eV": 0.0, "largest_move_of_a_slab_atom_Å": 0.08, "wavenumbers_cm-1": "1408i 83 108 159 195 278 335 379 557 652 944 1060 1107 1320 1389 1412 1422 1423 2882 2978 3025", "structure_Å": "C1 0.00 0.00 1.41; N2 -0.65 -0.82 2.25; H3 -1.80 -1.34 1.62; C4 0.00 -1.54 3.34; H5 0.13 -0.85 4.19; H6 0.99 -1.92 3.02; H7 -0.63 -2.38 3.64; W(s) 1.17 0.97 0.08; W(s) -0.67 -1.64 0.06; W(s) -1.58 1.04 0.01"}}, "run_times": ["a search for a fragment's poses with the learned potential PET-MAD (71 atoms): 347 s on 16 vCPUs (AMD EPYC).", "a search for a step's saddles with the learned potential PET-MAD (71 atoms): 225 s on 16 vCPUs (AMD EPYC).", "rev-vdW-DF2 search for a saddle and its ends in our DFT code, with the learned potential PET-MAD choosing the steps (71 atoms): 2,891 s on 16 vCPUs (AMD EPYC).", "rev-vdW-DF2 relaxation of a slab in our DFT code (64 atoms): 78 s on 16 vCPUs (Intel Xeon).", "rev-vdW-DF2 single point on a slab in our DFT code, with a search for lower electronic states, 3 runs (64 to 71 atoms): 122 to 322 s each on 16 vCPUs (AMD EPYC, Intel Xeon).", "r²SCAN+rVV10 single point on a slab in our DFT code, with a search for lower electronic states, 2 runs (64 to 71 atoms): 151 to 267 s each on 16 vCPUs (AMD EPYC, Intel Xeon).", "optB88-vdW single point on a slab in our DFT code, with a search for lower electronic states, 2 runs (64 to 71 atoms): 45 to 101 s each on 16 vCPUs (AMD EPYC, Intel Xeon).", "RPBE single point on a slab in our DFT code, with a search for lower electronic states, 2 runs (64 to 71 atoms): 29 to 158 s each on 16 vCPUs (AMD EPYC, Intel Xeon).", "searches for saddles and their ends with a learned potential, and not DFT (71 atoms): 19 s on one shared H100.", "rev-vdW-DF2 force constants of an adsorbate by finite differences in our DFT code, 2 runs (71 atoms): 748 to 762 s each on 16 vCPUs (AMD EPYC, Intel Xeon)."]}